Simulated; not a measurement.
{"formula": "BaZrS3", "space_group": "Pnma", "property": "relaxed structure and ground state", "method": {"name": "r²SCAN+D3", "program": "dft", "in_general": "The crystal is relaxed with density functional theory in a plane-wave PAW code, using r²SCAN+D3, with spin. That is r²SCAN, a meta-GGA functional, with the D3(BJ) correction for dispersion forces. DFT starts from a learned potential's guess (PET-MAD or PET-OMat) where that lies near the starting structure, and from the starting structure too where the guess goes far. A few collinear magnetic orders are tried wherever a moment survives, and the relaxation keeps the starting symmetry unless such an order lowers it. All this is at 0 K, for perfectly ordered crystals, without zero-point energy, spin–orbit coupling or a Hubbard U. D3 adds an attraction between pairs of atoms, whose strength goes by their elements and their numbers of neighbours. It is used with Becke–Johnson damping and without its three-body term. D4 has one, but its pair terms differ too, since they depend on charges and have other fitted numbers. In the binding between layers, chains or molecules, that difference outweighed the triples in about half of 38 crystals that we compared. For some elements the pairs' strength can change abruptly with the number of neighbours, which put steps of up to 75 meV per atom in the energies of their measured crystals as we scaled the cells. Such steps turned up with Cr, Mn, Fe, Co, Ni, Ge, Mo, Tc, Ru, Pd, In, Sn, W, Re, Tl and Pb, though seldom with some of them."}, "structure": {"cell": {"a": 7.095, "b": 9.984, "c": 7.004}, "sites": [["Ba", "4c", 0.0472, 0.25, 0.49], ["Zr", "4a", 0, 0, 0], ["S", "4c", 0.4949, 0.25, 0.5636], ["S", "8d", 0.2104, 0.5332, 0.7103]], "relaxed_in": "r²SCAN+D3", "starting_structure": "a calculated one from the Materials Project", "before_relaxation": {"space_group": "Pnma", "cell": {"a": 7.134, "b": 10.042, "c": 7.064}, "sites": [["Ba", "4c", 0.043, 0.25, 0.4912], ["Zr", "4a", 0, 0, 0], ["S", "4c", 0.4942, 0.25, 0.5609], ["S", "8d", 0.2133, 0.5318, 0.7134]]}}, "values": {"volume_Å3_per_atom": 24.81, "density_g_per_cm3": 4.35, "formation_energy_eV_per_atom": -2.165, "band_gap_eV": 1.34, "least_direct_gap_eV": 1.34, "magnetic_order": "none"}, "notes_on_the_results": {"notes": ["Relaxed BaZrS₃: space group Pnma, 20 atoms in the primitive cell, 24.81 Å³ per atom, 4.35 g/cm³", "Neighbours: Ba has 10 S (8 at 3.15 to 3.42 and 2 at 3.89 to 3.95 Å) [2 more S at 4.26 Å]. Zr has 6 S (4 at 2.54 and 2 at 2.55 Å) [ZrS₆ octahedron]. S1 has 2 Zr at 2.54 Å (160° apart) and 4 Ba (2 at 3.15 to 3.22 and 2 at 3.89 to 3.95 Å). S2 has 2 Zr at 2.54 and 2.55 Å (157° apart) and 3 Ba (1 at 3.16, 1 at 3.39 and 1 at 3.42 Å).", "Formation energy: −2.165 eV per atom, from bcc Ba (space group Im-3m), ω-Zr (space group P6/mmm; r²SCAN+D3 puts this form 16 meV per atom lower than hcp Zr) and orthorhombic S₈ (space group Fddd).", "Magnetism: no moments survive from a start with parallel spins.", "Band gap (r²SCAN+D3): 1.34 eV, direct, at Γ."]}, "run_times": {"this_calculation": ["r²SCAN+D3 single point, 2 runs (20 atoms): 37 s (24 k-points, spin-polarised) and 46 s (90 k-points) on 4 vCPUs (Intel Xeon).", "r²SCAN+D3 relaxation (20 atoms, 24 k-points, 5 steps): 6 s on 16 vCPUs (AMD EPYC).", "r²SCAN+D3 single point with band energies, 2 runs (20 atoms, 24 k-points): 15 s (bands at 26 k-points) and 37 s (bands at 57 k-points) on 16 vCPUs (Intel Xeon).", "r²SCAN+D3 single point with band energies (20 atoms, 24 k-points, bands at 10 k-points): 21 s on 4 vCPUs (Intel Xeon).", "s-dftd3, D3 dispersion energies at several volumes (20 atoms): 1 s on 4 vCPUs (Intel Xeon).", "Together these used 22 vCPU-minutes."]}}